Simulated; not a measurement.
{"formula": "Ta2V3Si", "space_group": "P6_3/mmc", "property": "electron–phonon coupling and superconductivity", "method": {"name": "Harmonic phonons and their coupling to the electrons by linear response in r²SCAN, without spin–orbit coupling, and then the isotropic Eliashberg equations, with an assumed μ* of 0.13, the conventional value (arXiv:cond-mat/9604124), which we take at the phonons' root mean square energy", "program": "dft", "known_error": "In our tests on 39 superconductors it gave 0.3 to 5.5 times the measured transition temperature, and typically 1.3 times, on 20 its λ was typically 1.5 times the value inferred from experiment, and a few metals that hardly superconduct, or don't, got transitions of up to 12 K."}, "notes": ["The mesh of phonons stands for a supercell 15 Å wide. The electrons' smearing of 0.4 eV, with which the phonons were calculated, can hide a weak charge-density wave. For the sums over the Fermi surface, the phonons and their coupling were interpolated onto a much denser mesh.", "Spin fluctuations are left out, and if they are strong here they would lower the transition, or remove it. Spin–orbit coupling is left out, which may matter with Ta.", "In our test, V and two compounds of Ni got three to five times their measured transitions, and other crystals that are rich in V, Cr or Ni may too.", "Our own script gets the gap at 0 K, which is Δ and not 2Δ, from the isotropic transition by Mitrović's fit, the coherence length from that gap, and the penetration depth from λ and the plasma energy, as means over directions for a crystal without defects."], "caution": "Some of these results are doubtful; see the notes after them.", "structure": {"cell": {"a": 4.915, "c": 8.349}, "sites": [["Ta", "4f", "1/3", "2/3", 0.0616], ["V", "6h", 0.8292, 0.6584, 0.25], ["Si", "2a", 0, 0, 0]], "relaxed_in": "r²SCAN", "starting_structure": "a calculated one from the Materials Project"}, "values": {"electron_phonon_coupling_lambda": 0.85, "lambda_by_the_element_that_moves": {"Ta": 0.32, "V": 0.44, "Si": 0.09}, "three_lowest_branches_share_of_lambda_percent": 19, "most_strongly_coupled_share_of_the_zone_that_gives_half_of_lambda_percent": 43, "superconducting_temperature_K": 9.1, "superconducting_temperature_at_other_mu_star_K": {"0.10": 12, "0.16": 7.0}, "superconducting_temperature_anisotropic_K": 9.4, "superconducting_temperature_by_mcmillans_formula_K": 9.6, "superconducting_temperature_by_allen_and_dynes_formula_K": 10, "superconducting_gap_meV": 1.5, "gap_spread_percent": 36, "london_penetration_depth_nm": 78, "coherence_length_nm": 21, "sommerfeld_coefficient_with_phonon_enhancement_mJ_per_K2_per_mol_of_formula_units": 22, "states_of_both_spins_at_fermi_level_per_eV_per_atom": 0.86, "plasma_energy_eV": 3.4, "root_mean_square_fermi_speed_1e6_m_per_s": 0.28, "coupling_weighted_logarithmic_mean_phonon_energy_meV": 19, "coupling_weighted_root_mean_square_phonon_energy_meV": 23, "lambda_times_mean_square_phonon_energy_meV2": 460, "phonon_energy_below_which_half_of_lambda_lies_meV": 22, "highest_phonon_energy_meV": 54}, "ground_state": {"method": "r²SCAN", "program": "dft", "energy_above_hull_meV_per_atom": 36, "magnetic_order": "none"}, "notes_on_the_results": {"notes": ["The density of states is averaged over much less than 0.1 eV, and a mean over that range differs from it.", "The anisotropic transition temperature is from equations that let the gap vary over the Fermi surface, and follow the density of states away from the Fermi level. At a quarter of that temperature, the middle 90% of the states at the Fermi level have gaps of 1.14 to 1.68 meV, a spread of 36% of their mean.", "With an eighth of the points on the mesh for the Fermi surface, λ comes out 4% higher, and the transition 1.0 K higher. The density of states on the mesh for the Fermi surface is 5% above the converged one, so λ is probably about as much too high. The figure that is given for the states at the Fermi level is the converged one, and not the mesh's. The phonons' own mesh wasn't refined. At q = (0.5, 0, 0) and q = (0.5, 0, 0.5) in the reciprocal axes of the cell that is given, where a distortion would double the primitive cell, the phonons are merely interpolated, so an instability there could be missed."]}, "run_times": {"this_property": ["r²SCAN single point, 2 runs (12 atoms): 6 s (75 k-points) and 18 s (600 k-points) on 4 vCPUs.", "r²SCAN relaxation (12 atoms, 320 k-points, 2 steps): 14 s on 4 vCPUs (Intel Xeon 6975P-C).", "r²SCAN DFPT electron–phonon coupling with its ground state, Boltzmann resistivity and Eliashberg equations (12 atoms, 144 k-points, 18-point q-mesh, 3,888-point fine k- and q-mesh): 80 min on 60 vCPUs (AMD EPYC).", "Together these used 80 vCPU-hours."]}}